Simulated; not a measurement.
{"formula": "NiPdAuIn", "space_group": "Pmmm", "property": "Bader charges", "method": {"name": "r²SCAN, with Bader's analysis of the density", "program": "our DFT code", "known_error": "In our tests on over 100 crystals, our DFT code's and VASP's mean charges of an element differed by 0.01 e in the median, and by about 0.3 e at most, in perchlorates, where our DFT code's match a calculation with all the electrons."}, "notes": ["A Bader charge is not an oxidation state: in a salt it's usually smaller, and in an alloy it also counts how the atoms share the space.", "Our own script averages the atoms' charges, and gives any maximum of the density on a bond between two like atoms of a non-metal or metalloid to those atoms.", "Electrons between the atoms, as in an electride, count as an atom's unless the density has a maximum there.", "The values leave out spin–orbit coupling."], "structure": {"cell": {"a": 3.779, "b": 4.017, "c": 4.098}, "sites": [["Ni", "1a", 0, 0, 0], ["Pd", "1g", 0, 0.5, 0.5], ["Au", "1f", 0.5, 0.5, 0], ["In", "1d", 0.5, 0, 0.5]], "relaxed_in": "r²SCAN", "starting_structure": "a calculated one from the Alexandria database"}, "values": {"mean_charges_e": {"Ni": 0.07, "Pd": -0.33, "Au": -0.55, "In": 0.81}, "mean_basin_volumes_Å3": {"Ni": 12.4, "Pd": 16.3, "Au": 18.9, "In": 14.6}}, "ground_state": {"method": "r²SCAN", "program": "our DFT code", "energy_above_hull_meV_per_atom": 51, "magnetic_order": "none"}, "run_times": {"this_property": ["Our DFT code, r²SCAN single point with Bader charges (4 atoms, 3,360 k-points): 49 s on 4 vCPUs (AMD EPYC)."]}}